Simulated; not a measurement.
{"step": "N2H4* → NH2NH* + H*", "face": "Mo(110)", "about": "Part of a network of reactions for the thermal atomic layer deposition of Mo on itself. The slab was cut from the crystal at rev-vdW-DF2's lattice (a = 3.149 Å), and is 6.7 Å thick, with its lowest 50% of atoms held. In rev-vdW-DF2's tests of this slab with Cl, CO and an adatom, a finer k-mesh than the energies' moved an energy of adsorption by up to 0.03 eV (1.5%), a wider cell (where the site was the same) by 0.02 eV (0.8%), and more held layers by 0.02 eV (0.9%), where the percentages are of those energies' mean size. ", "method": "Plane-wave PAW DFT in our DFT code. rev-vdW-DF2 made the structures and vibrations, from starts that learned potentials proposed, and r²SCAN+rVV10, optB88-vdW and RPBE are single points on those structures. optB88-vdW is close kin to rev-vdW-DF2, so their agreement shows little, and RPBE has no dispersion, so it binds large fragments too weakly. A star marks what is adsorbed. Each fragment is alone in its cell on a clean face, where a film that grows is crowded and rough. Energies are electronic, with no zero-point energy unless they say so. The slab is Mo64, with its lowest 32 atoms held, in a cell of 1.12 nm² by 22.5 Å, with a dipole correction. Its k-mesh is 2×2 shifted for structures and 3×3 for energies, which are extrapolated from a Gaussian smearing of 0.2 eV. Each energy had a search for lower electronic states. rev-vdW-DF2's also tested for a magnet, and the other methods have spin only where it found one. Wavenumbers are with the slab held still, so by the reduced mass the stretch of a bond to one of its atoms is too low, by up to about half where that atom is much the lighter. Reactants and products are each at their lowest found, and apart, from runs that aren't among those timed here. Free molecules and solids were relaxed in rev-vdW-DF2 too, in cells and meshes of their own, and each method has one cutoff for them and the slab. Atoms count as bonded within 1.22 times the sum of their covalent radii plus 0.1 Å, and hollows of different stacking aren't told apart.", "search": "The learned potential PET-MAD began 18 scans and 40 guesses with the bonds half made, and refined the lowest, which it also tried at 24 other places. Another learned potential climbed from 32 copies of the lowest tops. DFT tried 3 of the lowest paths, and a lower one may exist. Moves between sites and conformers are taken to be faster than the step. One calculator jumped between all these structures, which is the likely cause of any warning on its trajectory's energy.", "known_errors": ["Against 15 barriers of small molecules on Ru, Rh, Ir and NiAl, derived from measurements (three are those of functionals that match molecular beams, one of them RPBE), the mean absolute error was 0.41 eV (46% of the mean size) in rev-vdW-DF2, 0.50 (55%) in r²SCAN+rVV10, 0.35 (39%) in optB88-vdW and 0.16 (18%) in RPBE. On average rev-vdW-DF2 put the 7 from the gas 0.56 eV (77%) too low, the 5 splittings on the surface 0.29 eV (31%) too low and the 3 recombinations 0.28 eV (22%) too high. In rev-vdW-DF2, 29 differences between them of over 0.2 eV (0.87 on average) were 58% off, and 86% had the right sign. So rev-vdW-DF2 missed our pass mark (0.2 eV and 25%, with differences under 50% off and 85% right in sign). RPBE met it. Trends between faces are barely tested. No measured case had a halogen, a precursor or a large ligand, or was on Mo or a silicide.", "A random 162 steps were searched again on PET-MAD alone, about three times as hard and from another seed. In rev-vdW-DF2 its top was over 0.1 eV lower (about 14% of a typical barrier) in 24, and that much higher in 11. Only 10 of the lower ones were converged saddles that lead to the products, and those were at most 0.5 eV lower.", "As a test of the program alone, VASP made r²SCAN+rVV10 single points on the same structures for 1099 steps of smaller fragments without spin. Its barriers differed from our DFT code's by a mean 0.004 eV (0.6% of their mean size), and by at most 0.03."], "outcome": "The top is a saddle that was converged on DFT's forces, with a negative curvature along its mode. DFT relaxations from its two sides gave the structures before and after it. Those could stop at 0.05 eV/Å, so either may be a shelf and no true minimum.", "top_above_the_reactants_eV": {"rev-vdW-DF2": 0.58, "r²SCAN+rVV10": 0.59, "optB88-vdW": 0.63, "RPBE": 0.69, "range": "0.11 eV, 18% of their mean size (0.05 eV without RPBE)"}, "top_above_the_free_molecule_eV": {"rev-vdW-DF2": -1.15, "r²SCAN+rVV10": -1.29, "optB88-vdW": -1.09, "RPBE": -0.22, "range": "1.07 eV, 114% of their mean size (0.20 eV without RPBE)", "signs": "agree"}, "reaction_energy_eV": {"rev-vdW-DF2": -1.25, "r²SCAN+rVV10": -1.34, "optB88-vdW": -1.24, "RPBE": -1.12, "range": "0.22 eV, 18% of their mean size (0.10 eV without RPBE)", "signs": "agree"}, "rates": {"about": "By transition-state theory, at kT/h over the highest in free energy of the top and the two sides, with no tunnelling, diffusion or count of equivalent paths. Where two fragments meet, a constant is per site, and is to be multiplied by both coverages. The adsorbate's atoms vibrate harmonically on a rigid slab, with imaginary modes and those under 50 cm⁻¹ raised to that, which understates the entropy of what is loosely bound.", "°C": [200, 300, 400], "forward": {"rev-vdW-DF2_zero_point_change_to_the_top_eV": -0.17, "rev-vdW-DF2_prefactor_over_the_top_at_300_°C_per_s": "3.9e+12", "log10_rate_constant_per_s": {"rev-vdW-DF2": [8.2, 9.0, 9.6], "r²SCAN+rVV10": [8.1, 8.9, 9.5], "optB88-vdW": [7.7, 8.6, 9.2], "RPBE": [7.0, 8.0, 8.7], "range": [1.2, 1.0, 0.9], "range_without_RPBE": [0.5, 0.4, 0.4]}}, "backward": {"rev-vdW-DF2_zero_point_change_to_the_top_eV": -0.03, "rev-vdW-DF2_prefactor_over_the_top_at_300_°C_per_s": "1.6e+13", "log10_rate_constant_per_s": {"rev-vdW-DF2": [-6.0, -2.6, -0.2], "r²SCAN+rVV10": [-7.1, -3.5, -1.0], "optB88-vdW": [-6.5, -3.0, -0.5], "RPBE": [-5.9, -2.5, -0.1], "range": [1.2, 1.0, 0.9], "range_without_RPBE": [1.1, 0.9, 0.8]}}, "from_the_gas": {"about": "Of an ideal gas that is trapped at every collision, and then either leaves or takes this step, on 15 sites a nm².", "collisions_per_site_and_s_at_10_Pa": [14000.0, 13000.0, 12000.0], "log10_chance_per_collision": {"rev-vdW-DF2": [0.0, 0.0, 0.0], "r²SCAN+rVV10": [0.0, 0.0, 0.0], "optB88-vdW": [0.0, 0.0, 0.0], "RPBE": [-1.2, -1.7, -2.0], "range": [1.2, 1.7, 2.0], "range_without_RPBE": [0.0, 0.0, 0.0]}}}, "in_rev-vdW-DF2": {"apart": {"N2H4*": "N to 1 Mo (×2)", "H*": "H to 3 Mo", "NH2NH*": "N to 2 Mo; N to 1 Mo"}, "along_the_path": {"before": {"eV_against_the_top_on_the_structures_mesh": -0.52, "parting_N1–H3_Å": 1.03, "bonded": "N to 1 Mo (×2)"}, "top": {"eV_against_the_top_on_the_structures_mesh": 0.0, "parting_N1–H3_Å": 1.3, "bonded": "N to 2 Mo; H to 1 Mo; N to 1 Mo"}, "after": {"eV_against_the_top_on_the_structures_mesh": -1.84, "parting_N1–H3_Å": 2.91, "bonded": "N to 2 Mo; H to 3 Mo; N to 1 Mo"}}, "at_the_top": {"bonds_to_the_slab_Å": {"N1–Mo(s)": [2.24, 2.48], "H3–Mo(s)": [1.91], "N4–Mo(s)": [2.29]}, "own_bonds_Å": {"N1–H2": 1.03, "N1–H3": 1.3, "N1–N4": 1.47, "N4–H5": 1.03, "N4–H6": 1.03}, "bader_charge_e": -0.3, "bader_charges_e": {"N1": -0.75, "H2": 0.37, "H3": 0.07, "N4": -0.74, "H5": 0.37, "H6": 0.39}, "work_function_eV": {"clean": 4.84, "with_it": 3.96}, "d_band_centre_of_the_bonded_atoms_when_clean_eV": -0.21, "largest_move_of_a_slab_atom_Å": 0.11, "wavenumbers_cm-1": "1188i 143 189 269 327 422 541 748 837 977 1037 1197 1262 1527 1568 3234 3267 3360", "structure_Å": "N1 0.00 0.00 1.88; H2 -0.03 0.60 2.72; H3 1.23 -0.38 1.68; N4 -0.42 -1.38 2.17; H5 0.22 -1.83 2.85; H6 -1.37 -1.35 2.54; Mo(s) 1.55 0.48 0.01; Mo(s) -1.20 0.58 0.08; Mo(s) -0.25 -2.16 0.03"}}, "notes": ["No barrier was sought between the gas and its adsorbed state."], "run_times": ["a search for a fragment's poses with the learned potential PET-MAD (70 atoms): 176 s on 16 vCPUs (AMD EPYC).", "a search for a step's saddles with the learned potential PET-MAD (70 atoms): 1,137 s on 16 vCPUs (AMD EPYC).", "rev-vdW-DF2 search for a saddle and its ends in our DFT code, with the learned potential PET-MAD choosing the steps (70 atoms): 841 s on 16 vCPUs (AMD EPYC).", "rev-vdW-DF2 relaxation of a slab in our DFT code (64 atoms): 29 s on 16 vCPUs (AMD EPYC).", "rev-vdW-DF2 single point on a slab in our DFT code, with a search for lower electronic states, 3 runs (64 to 70 atoms): 19 to 258 s each on 16 vCPUs (AMD EPYC).", "r²SCAN+rVV10 single point on a slab in our DFT code, with a search for lower electronic states, 2 runs (64 to 70 atoms): 123 to 179 s each on 16 vCPUs (AMD EPYC).", "optB88-vdW single point on a slab in our DFT code, with a search for lower electronic states, 2 runs (64 to 70 atoms): 37 to 58 s each on 16 vCPUs (AMD EPYC).", "RPBE single point on a slab in our DFT code, with a search for lower electronic states, 2 runs (64 to 70 atoms): 32 to 53 s each on 16 vCPUs (AMD EPYC).", "searches for saddles and their ends with a learned potential, and not DFT (70 atoms): 5 s on one shared H100.", "rev-vdW-DF2 force constants of an adsorbate by finite differences in our DFT code (70 atoms): 571 s on 16 vCPUs (AMD EPYC)."]}